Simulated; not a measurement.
{"formula": "Ac3Cu2CoO9", "space_group": "P-3m1", "property": "electric field gradients and quadrupole couplings", "method": {"name": "r²SCAN+U (U = 2.3 eV on Co)", "program": "dft", "known_error": "In our tests on 74 crystals, none a known magnet or with a U, 83 quadrupole couplings lay typically 10% from the measured ones, but small ones can be far off, and in four salts with nearly degenerate d orbitals Fe's Mössbauer splittings were mostly 1.6 to 3 times too large."}, "notes": ["The gradients are for atoms at rest. Vzz is the tensor's principal value of largest size. A coupling is the size of eQVzz/h, for the isotope's tabulated quadrupole moment Q (Stone, IAEA, INDC(NDS)-0833, 2021). A site's number counts its element's sites in the structure's order.", "We haven't compared a gradient at Ac1 and Ac2 with measurement, so the known error doesn't cover it.", "The values leave out spin–orbit coupling.", "The remaining notes are on the crystal's structure and ground state.", "r²SCAN binds monovalent Cu in oxides too weakly against divalent Cu and the metal, by about 0.1 eV for each Cu atom in our test against measurement. So it makes Cu₂O unstable against CuO and Cu, though the real one is stable.", "r²SCAN+U can choose the wrong magnetic order, or give one to a crystal that really has none."], "caution": "The crystal's structure or ground state is in some doubt; see the notes after the results.", "structure": {"cell": {"a": 5.535, "c": 6.788}, "sites": [["Cu", "2d", "1/3", "2/3", 0.3336], ["Co", "1a", 0, 0, 0], ["Ac", "1b", 0, 0, 0.5], ["Ac", "2d", "1/3", "2/3", 0.833], ["O", "3f", 0.5, 0, 0.5], ["O", "6i", 0.1642, 0.8358, 0.1649]], "relaxed_in": "r²SCAN+U (U = 2.3 eV on Co)", "starting_structure": "a calculated one from the Alexandria database"}, "values": {"sites": {"Cu": {"Vzz_1e21_V_per_m2": -4.44, "asymmetry": 0.02, "Vzz_axis": "towards a neighbouring O", "isotope": "63Cu", "quadrupole_coupling_size_MHz": 23.6, "highest_NQR_line_MHz": 11.8}, "Co": {"Vzz_1e21_V_per_m2": 10.6, "asymmetry": 0.48, "isotope": "59Co", "quadrupole_coupling_size_MHz": 108, "highest_NQR_line_MHz": 22.5}, "Ac1": {"Vzz_1e21_V_per_m2": -1.38, "asymmetry": 0.46}, "Ac2": {"Vzz_1e21_V_per_m2": 2.0, "asymmetry": 0.38}, "O1": {"Vzz_1e21_V_per_m2": 14.7, "asymmetry": 0.0, "isotope": "17O", "quadrupole_coupling_size_MHz": 9.09, "highest_NQR_line_MHz": 2.73}, "O2": {"Vzz_1e21_V_per_m2": 11.8, "asymmetry": 0.05, "isotope": "17O", "quadrupole_coupling_size_MHz": 7.32, "highest_NQR_line_MHz": 2.2}}}, "ground_state": {"method": "r²SCAN+U", "program": "dft", "energy_above_hull_meV_per_atom": 19, "magnetic_order": "antiferromagnetic"}, "notes_on_the_results": {"notes": ["By Löwdin's projections, Cu's d orbitals hold 9.13 electrons, and dxy + dx²−y² − (dxz + dyz)/2 − dz² is −0.09, with z along the axis of Vzz. These counts move charge from anions to cations, so they compare only between sites with like neighbours, and to about 0.03 electron. A positive imbalance makes Vzz more positive, but uneven p orbitals, which aren't counted, often outweigh it.", "At Co, Ac1, Ac2, O1 and O2, a coarser mesh of k-points may change the gradient by up to a quarter, or by 0.04 × 10²¹ V/m² where it is small.", "The gradients are those of the magnetic state, whose order, uneven filling of the orbitals or slight distortion can give a site a gradient or an asymmetry that the structure's symmetry forbids. Where it makes a site's atoms differ, the largest is given. Vzz runs from +11.6 to +14.7 at O1 and from +11.3 to +11.8 at O2. An NQR line leaves out the hyperfine field of that order, which would split it.", "The remaining notes are on the crystal's structure and ground state.", "In its magnetic order, a distortion strains the crystal by up to 0.7% and shifts atoms by up to 0.02 Å, which is averaged out in the structure that is given.", "The electrons with a U may settle in several states, and this is the lowest that a search found in this cell.", "The crystal comes out as a metal with its U, which suits insulators: a U favours moments, and an order of charges or orbitals that would open a gap can be missed."]}, "run_times": {"this_property": ["r²SCAN+U single point with electric field gradients, 2 runs (30 atoms, spin-polarised): 2.4 min (144 k-points) and 3.7 min (280 k-points) on 16 vCPUs (AMD EPYC).", "r²SCAN+U single point (30 atoms, 400 k-points, spin-polarised): 12 min on 16 vCPUs (Intel Xeon).", "Together these used 4.9 vCPU-hours."]}}